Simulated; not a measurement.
{"formula": "Y3PdAl3", "space_group": "C2/m", "property": "plasma frequency and Fermi velocity", "method": {"name": "r²SCAN", "program": "The DFT code and BoltzTraP2 26.3.1", "known_error": "In our tests on 28 metals, its plasma frequencies missed the measured ones by 13% in the median and were mostly too high, most of all in the magnets Fe and FeSn, at 1.7 and 2.6 times the measured."}, "notes": ["BoltzTraP2 interpolated the bands from 1403 irreducible k-points. The sums over the Fermi surface are at 300 K, without spin–orbit coupling. The plasma frequency is Drude's, unscreened. All electrons are taken to have one mean free path λ, which isn't calculated. Correlations that make electrons heavier are left out.", "These are the figures of the magnetic order that is given, and can change much with that order."], "caution": "The crystal's structure or ground state is in some doubt; see the notes after the results.", "values": {"plasma_frequency_eV": 2.38, "rms_fermi_velocity_1e5_m_per_s": 2.8, "resistivity_times_mean_free_path_1e-16_ohm_m2": 27.3, "lowest_plasma_frequency_eV": 1.52, "highest_plasma_frequency_eV": 2.81, "resistivity_times_mean_free_path_along_best_axis_1e-16_ohm_m2": 19.7, "resistivity_times_mean_free_path_along_worst_axis_1e-16_ohm_m2": 56.8, "spin_polarisation_of_current_percent": 17}, "structure": {"cell": {"a": 10.956, "b": 4.415, "c": 14.304, "beta": 110.43}, "sites": [["Y", "4i", 0.0226, 0, 0.3804], ["Y", "4i", 0.1029, 0, 0.9211], ["Y", "4i", 0.2433, 0, 0.2303], ["Pd", "4i", 0.2524, 0, 0.5934], ["Al", "4i", 0.3608, 0, 0.4606], ["Al", "4i", 0.3918, 0, 0.9225], ["Al", "4i", 0.4559, 0, 0.7598]], "relaxed_in": "r²SCAN", "starting_structure": "a calculated one from the Alexandria database"}, "ground_state": {"method": "r²SCAN", "program": "dft", "energy_above_hull_meV_per_atom": 35, "magnetic_order": "ferromagnetic", "kind_of_order_is_decided_in_this_method": false}, "notes_on_the_results": {"notes": ["The plasma frequency is 2.81 eV along b, 2.61 at 3° from a and 1.52 at 3° from the normal to the ab plane, with a root mean square of 2.38.", "The resistivity times λ is 19.7 × 10⁻¹⁶ Ω m² along b, 24.0 at 4° from a and 56.8 at 4° from the normal to the ab plane, with a harmonic mean of 27.3.", "The mean plasma frequency is 1.82 eV for the majority spin and 1.54 eV for the minority spin, which add in squares. In these sums the two spins have 0.39 and 0.25 states per eV and atom, with root-mean-square velocities of 2.74 and 2.88 × 10⁵ m/s. With one relaxation time, the current's spin polarisation is 17%, in favour of the majority spin.", "The remaining notes are on the crystal's structure and ground state.", "The magnetic order is undecided, since the lowest states are too close to rank with confidence. DFT often gives a metal weak moments that the real one lacks, so this one's may not be real."]}, "run_times": {"this_property": ["r²SCAN single point with band energies, 9 runs (14 atoms, 288 k-points, spin-polarised): from 32 s (bands at 82 k-points) to 78 s (bands at 320 k-points) on 16 vCPUs (AMD EPYC), summing to 8.3 min.", "BoltzTraP2, band interpolation and Boltzmann transport, 4 runs (14 atoms): from 4 s (21 bands, 82 irreducible k-points) to 16 s (22 bands, 1,403 irreducible k-points) on 4 vCPUs (AMD EPYC), summing to 30 s.", "Together these used 2.3 vCPU-hours."]}}